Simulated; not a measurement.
{"formula": "Y3ScIn12", "space_group": "P4/mmm", "property": "relaxed structure and formation energy", "method": {"name": "r²SCAN", "program": "dft", "known_error": "On alloys and other crystals with few anions or none in our tests, it missed measured formation enthalpies by 0.05 eV per atom and volumes by 1.5% on average. Its competing phases and elements may have used any of our builds. Put on one zero, their energies agreed within 0.13 meV per atom in nine of ten, but about one magnetic run in fifty ended in another state."}, "notes": ["A learned potential took the relaxation's first steps, and DFT finished it. No distortion of lower symmetry was looked for, except any that an order of spins or orbitals brings, so the crystal may be unstable against one.", "The hull is built from a list of measured and predicted phases of these elements, in the same method. Most of those were relaxed by a learned potential and then loosely by DFT, which in a few left the potential's cell as it was.", "In our tests the cohesive energies of 22 transition metals missed by 0.4 eV per atom on average, and a compound carries its elements' errors in proportion.", "The states at the Fermi level are averaged over about 0.1 eV.", "A label such as Y1 counts that element's sites, in the structure's order.", "The formation energy is relative to hcp Y (ferromagnetic in r²SCAN, unlike the real metal; the moments lower that metal by about 40 meV per Y atom), hcp Sc (ferromagnetic in r²SCAN, unlike the real metal; the moments lower that metal by about 40 meV per Sc atom) and tetragonal In.", "Our list of phases has no other structure of this formula, so none was compared."], "structure": {"cell": {"a": 4.585, "c": 18.319}, "sites": [["Y", "1a", 0, 0, 0], ["Y", "2g", 0, 0, 0.2539], ["Sc", "1b", 0, 0, 0.5], ["In", "1c", 0.5, 0.5, 0], ["In", "1d", 0.5, 0.5, 0.5], ["In", "2h", 0.5, 0.5, 0.2522], ["In", "4i", 0, 0.5, 0.1267], ["In", "4i", 0, 0.5, 0.3806]], "relaxed_in": "r²SCAN", "before_relaxation": {"source": "a calculated one from the Alexandria database", "space_group": "P4/mmm", "cell": {"a": 4.613, "c": 18.541}, "sites": [["Y", "1a", 0, 0, 0], ["Y", "2g", 0, 0, 0.2538], ["Sc", "1b", 0, 0, 0.5], ["In", "1c", 0.5, 0.5, 0], ["In", "1d", 0.5, 0.5, 0.5], ["In", "2h", 0.5, 0.5, 0.2522], ["In", "4i", 0, 0.5, 0.1268], ["In", "4i", 0, 0.5, 0.3803]]}}, "values": {"formation_energy_eV_per_atom": -0.494, "energy_above_hull_meV_per_atom": 1, "cohesive_energy_eV_per_atom": 3.32, "band_gap_eV": 0.0, "states_at_fermi_level_per_eV_per_atom": 0.48, "unenhanced_sommerfeld_coefficient_mJ_per_K2_per_mol_of_atoms": 1.12, "density_g_per_cm3": 7.28, "volume_Å3_per_atom": 24.07, "magnetic_order": "none", "dimensions_of_bonding": 3, "is_polar": false, "nearest_neighbours_Å": {"In–In": 3.17, "Sc–In": 3.17, "Y–In": 3.24}, "neighbours": {"Y1 and Y2": "12 In at 3.24 to 3.27 Å [cuboctahedron]", "Sc": "12 In (8 at 3.17 and 4 at 3.24 Å) [cuboctahedron]", "In1, In3 and In4": "4 Y at 3.24 to 3.27 Å and 8 In at 3.24 to 3.29 Å [cuboctahedron]", "In2": "8 In at 3.17 Å and 4 Sc at 3.24 Å [cuboctahedron]", "In5": "2 Sc at 3.17 Å, 8 In (2 at 3.17, 4 at 3.24 and 2 at 3.29 Å) and 2 Y at 3.26 Å [cuboctahedron]"}, "lowest_mixture_of_other_formulas": [{"formula": "YIn3", "space_group": "Pm-3m", "share_of_atoms": 0.688, "formation_energy_eV_per_atom": -0.528, "structure_is_from": "the Materials Project"}, {"formula": "YSc4In15", "space_group": "P4/mmm", "share_of_atoms": 0.312, "formation_energy_eV_per_atom": -0.421, "structure_is_by_analogy": true}], "energy_above_that_mixture_meV_per_atom": 1}, "notes_on_the_results": {"notes": ["The relaxed crystal is itself among the listed phases, one from Alexandria.", "No moments survive from a start with parallel spins."]}, "run_times": {"relaxation_and_ground_state": ["The learned potential PET-MAD, first guess at the structure, which DFT may not use (16 atoms): 13 s on 4 vCPUs (AMD EPYC).", "r²SCAN single point, 3 runs (16 atoms): from 13 s (98 k-points, light settings) to 24 s (98 k-points, spin-polarised, light settings) on 4 vCPUs (AMD EPYC), summing to 54 s.", "r²SCAN single point (16 atoms, 600 k-points): 15 s on 16 vCPUs (AMD EPYC).", "r²SCAN relaxation (16 atoms, 98 k-points, 4 steps): 13 s on 16 vCPUs (AMD EPYC).", "r²SCAN single point with band energies (16 atoms, 144 k-points, bands at 85 k-points): 18 s on 16 vCPUs (AMD EPYC).", "Together these used 17 vCPU-minutes."]}}